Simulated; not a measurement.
{"formula": "TlAgHg2Cl8", "space_group": "P-1", "property": "refractive index and optical absorption", "method": {"name": "r²SCAN+rVV10 by independent particles, moved to HSE06's gap, without excitons, local fields, phonons or spin–orbit coupling", "program": "dft", "known_error": "In our tests on 54 crystals with direct gaps over 1.2 eV, it missed the refractive index measured below the gap by 3% on average, while Abbe numbers were about a quarter too high, and absorption near the edge was often only half the measured."}, "notes": ["Local fields would lower the index and the absorption most for light polarised perpendicular to its layers. In our tests on four layered semiconductors, that index less the one within the layers was 0.2 to 0.6 too high, so a large birefringence may be half the real one, and a small one many times too small or of the wrong sign. If p, d or f levels of Tl and Hg form a band edge, spin–orbit coupling mixes them, which can brighten a weak or forbidden transition, though not one that parity forbids, and can shrink the spread between polarisations.", "The onsets share the error of HSE06's gap. In our tests on 80 compounds of Cu or Ag, HSE06 missed the measured gap by 0.35 eV on average, and was usually too narrow.", "In our tests on five halides of Tl or Pb, HSE06's gap with the coupling was 0.4 to 1.0 eV narrower than the measured one.", "The remaining notes are on the crystal's structure and ground state.", "r²SCAN+rVV10 puts Cu's and Ag's filled d levels too high, so such a compound's gap is typically 1 to 2 eV too narrow, and can close."], "caution": "Some of these results are doubtful; see the notes after them.", "values": {"refractive_index_at_long_wavelengths": 2.03, "electronic_permittivity": 4.11, "refractive_index_at_589_nm": 2.14, "refractive_index_at_589_nm_by_polarisation": {"at 42° from b": 2.04, "at 33° from a": 2.13, "at 37° from c": 2.24}, "birefringence_at_long_wavelengths": 0.171, "birefringence_at_589_nm": 0.201, "abbe_number": null, "onset_of_direct_absorption_at_1_per_μm_eV": 2.48, "onset_above_band_gap_eV": 0.62, "onset_of_direct_absorption_at_10_per_μm_eV": 3.6, "direct_absorption_at_589_nm_per_μm": 0.12, "efficiency_of_an_ideal_solar_cell_0.5_μm_thick_by_direct_absorption_percent": 10.4}, "structure": {"cell": {"a": 6.235, "b": 6.593, "c": 7.79, "alpha": 92.82, "beta": 99.6, "gamma": 91.28}, "sites": [["Tl", "1a", 0, 0, 0], ["Ag", "1b", 0, 0, 0.5], ["Hg", "2i", 0.4853, 0.4919, 0.2548], ["Cl", "2i", 0.2313, 0.8588, 0.7823], ["Cl", "2i", 0.252, 0.8734, 0.2611], ["Cl", "2i", 0.2396, 0.3637, 0.0025], ["Cl", "2i", 0.2471, 0.3651, 0.5152]], "relaxed_in": "r²SCAN+rVV10", "starting_structure": "a calculated one from the Alexandria database"}, "ground_state": {"method": "r²SCAN+rVV10", "program": "dft", "energy_above_hull_meV_per_atom": 24, "magnetic_order": "none"}, "notes_on_the_results": {"notes": ["Every transition is moved up by 0.94 eV, which makes the least direct gap 1.97 eV, as in HSE06. The band gap in HSE06 is 1.86 eV, and without phonons nothing is absorbed between the two.", "The transition across r²SCAN+rVV10's least direct gap, at Γ, is forbidden or nearly so: its Kane energy 2|p|²/m is under 0.01 eV. The first transition at that point whose mean Kane energy is 1 eV or more lies 1.72 eV higher.", "Direct absorption that is under 1 per μm, but can still matter in a thick piece, begins at the least direct gap of 1.97 eV.", "Some polarisation reaches 1 per μm at 2.31 eV, and at 2.85 eV all of them do, a spread of 0.54 eV. The first polarisation lies at 45° from b and the last at 21° from c, 68° apart.", "Up to 9 eV, the mean ε₂, smoothed by 0.1 eV, has 5 peaks, of which the lowest in energy and the most prominent are 0.42 at 2.8 eV, 3.3 at 4.1 eV, 3.7 at 6.1 eV and 4.3 at 7.7 eV.", "Light of 589 nm lies above the direct gap, so the index there is the real part of a complex one, which we haven't tested and which can change fast with the wavelength. The mean index rises by 0.1011 from 656 to 486 nm, for an Abbe number of 11.2, which doesn't count, since the crystal absorbs at or near those wavelengths.", "Sunlight (AM1.5G) offers 17.9 mA/cm² above the band gap of 1.86 eV, of which a film 500 nm thick on a mirror, with no reflection at its front, absorbs 7.4 by direct transitions. With only the radiative loss of a perfect absorber with that gap, a film's efficiency would be 10.4%."]}, "run_times": {"this_property": ["HSE06 single point with band energies (12 atoms, 48 k-points, bands at 4 k-points): 31 s on 32 vCPUs (Intel Xeon).", "r²SCAN+rVV10 single point with independent-particle optics (12 atoms, 120 k-points, 60-point k-mesh for the optics, 122 bands, k·p interpolation between the k-points): 33 s on 16 vCPUs (Intel Xeon).", "r²SCAN+rVV10 single point with independent-particle optics (12 atoms, 120 k-points, 1 k-point for the optics, 19 empty bands): 31 s on 16 vCPUs (Intel Xeon).", "Together these used 34 vCPU-minutes."]}}